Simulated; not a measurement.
{"reaction": "TeH(OMe) → TeH + OMe", "what": "Loss of OMe from hydrido(methoxo)tellurium as a radical, in the gas", "ligands": {"OMe": "methoxo"}, "about": "Each species is calculated as one uncharged molecule in vacuum, in its lowest form found, whatever its form in a real solid, liquid or vapour. Molecules are chosen to fill series, and some have never been made.", "series": ["Loss of OMe from MH(OMe) as a radical, in the gas", "Loss of X from TeHX as a radical, in the gas", "Loss of OMe from Te(OMe)Z as a radical, in the gas"], "method": {"program": "The DFT code, in Gaussian basis sets, with all electrons and scalar relativity (X2C).", "structures": "Shapes, conformers and spins were searched with the learned potential OrbMol-v2. The lowest few of each spin were then relaxed in PBE0-D3(BJ), which also gave the harmonic vibrations. That used x2c-TZVPPall on C and H, and the energies' basis on other atoms.", "energies": "Single points on those structures, each with a search for lower electronic states, in x2c-TZVPPall (quadruple zeta from K on) with added diffuse functions, and with no counterpoise correction. Open shells are unrestricted, and so is a singlet where that lowers it. Each species has the spin that is lowest in ωB97M-V, which is the main method. ωB97M(2) is a double hybrid.", "CCSD(T)": "On restricted Hartree–Fock orbitals, in x2c-TZVPPall, plus MP2's change on going to x2c-QZVPPall with added diffuse functions. Hf to Hg instead have cc-pwCVTZ-PP and cc-pwCVQZ-PP, with core potentials. The valence is correlated, with any shells just under it, and the rest is frozen. It isn't extrapolated to a complete basis.", "thermal_terms": "An ideal gas at 1 bar, of rigid rotors with PBE0-D3(BJ)'s unscaled harmonic vibrations. The entropy of modes under about 100 cm⁻¹ is damped by Grimme's formula. Only one conformer counts, so entropies and free energies of floppy molecules are rough. All the methods share these terms, and the spin–orbit shift.", "charges_and_bond_orders": "Intrinsic charges and spin populations come from the DFT code's own form of intrinsic atomic orbitals, and bond orders are Wiberg–Mayer indices in similar orbitals.", "spin_orbit_coupling": "Its shift is that of self-consistent two-component PBE0, in a triple-zeta basis with spin–orbit core potentials on heavy atoms. A light degenerate radical has its first-order lowering instead, and a free F, Cl or Br atom has its hydride's shift plus that lowering (an atom's from the DFT code's built-in PBE atom)."}, "check_against_measurements": "This reaction counts as unchecked, as the check had too few cases like it. On 36 measured main-group bond enthalpies (nearly all to H, halogens or alkyls, and none of them to Ga or In), ωB97M-V is off by a mean of 10 kJ/mol (3.1%), and passes the marks that were set beforehand.", "check_of_the_search": "Of 139 random reactions that were searched again, with 2.5 times the effort and other random starts, 0 of 263 species and 2 of 32 saddles came out over 4 kJ/mol lower. The largest fall in a barrier was 41 kJ/mol (13%). The reaction enthalpies moved by a mean of 0.1 kJ/mol (0.04%). That leaves out 1 whose repeat hadn't ended.", "doubts": ["TeH has a degenerate ground state, whose spin–orbit lowering (about 22 kJ/mol to first order) is treated only roughly, and may be missed in part or wholly. Every method shares that error."], "products_less_reactants": {"enthalpy_at_298_K_kJ_per_mol": {"ωB97M-V": 191.1, "PBE0-D3(BJ)": 185.4, "r²SCAN-D4": 180.3, "ωB97M(2)": 204.1, "CCSD(T)": 202.8}, "agreement": "The 5 values agree on its sign. They span 24 kJ/mol, or 12% of ωB97M-V's.", "its_parts_kJ_per_mol": {"ωB97M-V electronic energy": 228.6, "spin–orbit shift": -24.3, "PBE0-D3(BJ) zero-point energy": -17.7, "heating to 298 K": 4.4}, "PBE0-D3(BJ)_entropy_at_298_K_J_per_mol_K": 136, "ωB97M-V_Gibbs_energy_at_1_bar_kJ_per_mol": {"298 K": 151, "500 K": 123, "700 K": 96}, "D3(BJ)_dispersion's_part_of_PBE0's_value_kJ_per_mol": 6.1}, "the_broken_bond_in_PBE0-D3(BJ)": {"ligand": "OMe", "distances_Å": {"Te–O": 1.957}, "bond_order": 0.82, "relaxed_force_constant_N_per_m": 317, "ligand's_intrinsic_charge_e": -0.41, "ligand's_Bader_charge_e": -0.55, "electronic_energy_to_part_the_unrelaxed_fragments_kJ_per_mol": 228, "their_relaxation_afterwards_kJ_per_mol": {"the rest": 0, "the ligand": -6}}, "ceilings_on_the_rate": {"method": "A rough ceiling, as no path was searched: the equilibrium constant, times the rate at which the two products would rejoin if every collision of hard spheres 5 Å across did so, and at most kT/h. A barrier to rejoining, a change of spin or the need to line up makes the real rate lower, perhaps by powers of ten. It's the forward rate alone, in the high-pressure limit, so a small molecule at a reactor's pressure can be far slower, and a surface far faster. The rates aren't checked against measurements, and an error of 10 kJ/mol changes one 8-fold at 300 °C. The methods share their entropies, whose error can be tenfold too, and isn't in the spread.", "200 °C": {"log10_of_the_rate_per_s": {"ωB97M-V": -4.1, "PBE0-D3(BJ)": -3.5, "r²SCAN-D4": -2.9, "ωB97M(2)": -5.5, "CCSD(T)": -5.4}, "spread_across_methods_in_powers_of_ten": 2.6, "in_ωB97M-V": {"set_by": "the products' parting", "ΔH_kJ_per_mol": 191, "log10_of_the_prefactor_of_exp(−ΔH/RT)_per_s": 17.0}}, "300 °C": {"log10_of_the_rate_per_s": {"ωB97M-V": -0.4, "PBE0-D3(BJ)": 0.1, "r²SCAN-D4": 0.5, "ωB97M(2)": -1.6, "CCSD(T)": -1.5}, "spread_across_methods_in_powers_of_ten": 2.2, "in_ωB97M-V": {"set_by": "the products' parting", "ΔH_kJ_per_mol": 191, "log10_of_the_prefactor_of_exp(−ΔH/RT)_per_s": 16.9}}, "400 °C": {"log10_of_the_rate_per_s": {"ωB97M-V": 2.1, "PBE0-D3(BJ)": 2.6, "r²SCAN-D4": 2.9, "ωB97M(2)": 1.1, "CCSD(T)": 1.2}, "spread_across_methods_in_powers_of_ten": 1.8, "in_ωB97M-V": {"set_by": "the products' parting", "ΔH_kJ_per_mol": 190, "log10_of_the_prefactor_of_exp(−ΔH/RT)_per_s": 16.9}}}, "species": [{"species": "TeH(OMe)", "name": "hydrido(methoxo)tellurium", "formula": "CH4OTe", "spin": "singlet", "starts_relaxed": {"by the learned potential": 32, "by DFT, until clearly higher": 3}, "in_PBE0-D3(BJ)": {"bonds_to_the_centre": [{"ligand": "H", "count": 1, "distances_Å": {"Te–H": 1.669}, "bond_order": 0.96, "relaxed_force_constant_N_per_m": 258, "ligand's_intrinsic_charge_e": -0.04}, {"ligand": "OMe", "count": 1, "distances_Å": {"Te–O": 1.957}, "bond_order": 0.82, "relaxed_force_constant_N_per_m": 317, "ligand's_intrinsic_charge_e": -0.41}], "angles_degrees": {"H–Te–O": [95]}, "centre's_charge_e": {"intrinsic": 0.45, "Bader": 0.79}, "dipole_moment_D": 1.19, "highest_filled_level_eV": -6.37, "orbital_gap_eV": 4.61, "zero_point_energy_kJ_per_mol": 126.1, "entropy_at_298_K_J_per_mol_K": 310, "strongest_harmonic_infrared_bands_[cm⁻¹,km/mol]": [[571, 41], [1083, 123], [2099, 65], [3010, 58], [3077, 33]], "atoms_Å": "Te 0.000 0.000 0.000; H -0.579 1.565 -0.036; C 1.414 0.520 -2.459; O 0.276 -0.131 -1.933; H 1.335 1.609 -2.368; H 1.460 0.260 -3.519; H 2.338 0.195 -1.972"}}, {"species": "TeH", "name": "tellurium monohydride", "formula": "HTe", "spin": "doublet", "⟨S²⟩_in_ωB97M-V": 0.753, "starts_relaxed": {"by the learned potential": 8, "by DFT, until clearly higher": 1}, "in_PBE0-D3(BJ)": {"bonds_to_the_centre": [{"ligand": "H", "count": 1, "distances_Å": {"Te–H": 1.659}, "bond_order": 1.0, "relaxed_force_constant_N_per_m": 273, "ligand's_intrinsic_charge_e": 0.0}], "centre's_charge_e": {"intrinsic": 0.0, "Bader": 0.21}, "centre's_intrinsic_spin_population": 1.03, "dipole_moment_D": 0.15, "highest_filled_level_eV": -6.45, "orbital_gap_eV": 2.22, "zero_point_energy_kJ_per_mol": 12.9, "entropy_at_298_K_J_per_mol_K": 213, "strongest_harmonic_infrared_bands_[cm⁻¹,km/mol]": [[2153, 36]], "atoms_Å": "Te 0.000 0.000 0.000; H -0.089 0.366 1.616"}}, {"species": "OMe", "name": "methoxyl radical", "formula": "CH3O", "smiles": "C[O]", "spin": "doublet", "⟨S²⟩_in_ωB97M-V": 0.754}], "run_times": ["search over shapes, conformers and spins, with the learned potential OrbMol-v2, 3 runs (2 to 7 atoms): 10 to 28 s each on 4 vCPUs (AMD EPYC).", "PBE0-D3(BJ) relaxations and vibrations, in the DFT code, 3 runs (2 to 7 atoms): 12 to 140 s each on 4 vCPUs (AMD EPYC).", "single points in four functionals, with PBE0's charges and bond orders, in the DFT code, 3 runs (2 to 7 atoms): 10 to 83 s each on 4 vCPUs (AMD EPYC).", "PBE0 single points without and with spin–orbit coupling, in the DFT code, 3 runs (2 to 7 atoms): 4 to 9 s each on 4 vCPUs (AMD EPYC).", "CCSD(T) in a triple-zeta basis, and MP2 in a quadruple-zeta one, in the DFT code (7 atoms): 24 s on 8 vCPUs (AMD EPYC).", "CCSD(T) in a triple-zeta basis, and MP2 in a quadruple-zeta one, in the DFT code, 2 runs (2 to 5 atoms): 5 to 16 s each on 4 vCPUs (AMD EPYC).", "PBE0-D3(BJ) single points of the two unrelaxed fragments, in the DFT code (2 atoms): 7 s on 4 vCPUs (AMD EPYC)."]}